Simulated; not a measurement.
{"formula": "Sr2CuIO6", "space_group": "I4/m", "property": "optical response and colour of a metal", "method": {"name": "r²SCAN", "program": "dft", "known_error": "In our tests on 21 metals, its reflectance near 633 nm missed the measured one by 4 percentage points in the median, but by 19 to 28 in copper, TiN and AuAl₂, and in an earlier test by 38 in VN."}, "notes": ["The spectrum is that of independent particles, without local fields or spin–orbit coupling. The free electrons' damping isn't calculated, but taken as 0.1 eV. The transitions between bands are smeared by 0.1 eV, and their lifetimes, which would smooth peaks and dips, are left out.", "A reflectance is a flat surface's at normal incidence, and the colour is that of its mirror reflection in daylight. They and ε are means over polarisations. The film is free-standing and has that mean ε, and the sunlight is AM1.5G. The sphere is far smaller than the wavelength, and a value for a range is a mean over photon energy. The dip is the lowest clear local minimum from 390 to 750 nm, and its place is only rough.", "These are the figures of the magnetic order that is given, and can change much with that order. The plasma energy and colour can be far off if the moments are false.", "The remaining notes are on the crystal's structure and ground state.", "Without a U, r²SCAN can turn an insulating oxide or halide with moments into a metal.", "r²SCAN can give a metal moments that are too large, or that the real one lacks, and can choose the wrong order."], "caution": "Some of these results are doubtful; see the notes after them.", "values": {"unscreened_plasma_energy_of_free_electrons_eV": null, "polarisation_of_plasmon_and_onset": "none, as they are those of the mean ε", "lowest_plasmon_eV": null, "interband_onset_eV": null, "reflectance_percent": {"450 nm": 5, "550 nm": 21, "633 nm": 25, "650 nm": 26}, "permittivity_at_633_nm": {"ε1": 2.1, "ε2": 5.1}, "dip_in_reflectance": {"wavelength_nm": 440, "reflectance_percent": 5}, "interband_ε2": {"0.5 eV": 6.1, "0.75 eV": 5.7, "1 eV": 4.6, "1.25 eV": 5.0, "1.5 eV": 5.6, "2 eV": 4.9, "3 eV": 0.69, "5 eV": 2.1}, "colour_CIELAB": {"L*": 53, "a*": -5, "b*": 35, "C*": 35}, "sunlight_absorbed_by_an_opaque_piece_percent": 78, "daylight_through_a_10_nm_film_percent": 67, "width_of_hyperbolic_range_eV": 0.0, "absorption_of_a_small_sphere_in_water_um2_per_um3": {"400 to 700 nm": 18, "700 to 1350 nm": 8.3}, "mean_interband_ε2_from_800_to_2500_nm": 5.4}, "structure": {"cell": {"a": 5.593, "c": 8.221}, "sites": [["Sr", "4d", 0, 0.5, 0.25], ["Cu", "2a", 0, 0, 0], ["I", "2b", 0, 0, 0.5], ["O", "4e", 0, 0, 0.2648], ["O", "8h", 0.2172, 0.3019, 0]], "relaxed_in": "r²SCAN", "starting_structure": "a calculated one from the Open Quantum Materials Database"}, "ground_state": {"method": "r²SCAN", "program": "dft", "energy_above_hull_meV_per_atom": 73, "magnetic_order": "ferromagnetic", "kind_of_order_is_decided_in_this_method": false}, "notes_on_the_results": {"notes": ["In this method it is a semimetal, whose few free carriers depend on how the Fermi level is smeared. Their plasma energy comes out about 1.3 eV (1.4 across c and 1.2 along c), which is too rough to count as a value, and the plasmon gets none either.", "Up to 8 eV, the mean ε₂ of the transitions between bands has local peaks of 6.1 at 1.7 eV, 2.4 at 4.5 eV and 2.7 at 6.8 eV. It is already over 1 at 0.3 eV, the lowest energy that is looked at, so no onset is given. But it falls under 1 higher up. Counting only energies below 5 eV, it stays there longest from 2.74 eV, and that stretch ends at 3.85 eV.", "At 633 nm, depending on the polarisation, it reflects 24% across c and 27% along c, a contrast of 3 points.", "Between 0.5 and 5 eV, a small sphere of it in water absorbs with its most prominent peak at 2.48 eV, where its cross-section for each volume is 28 μm² per μm³ and ε is 0.71 + 3.4i. The sphere's plasmon needs ε₁ near −3.5 and a small ε₂.", "From 0.40 eV to 0.48 eV, ε₁ is negative for one polarisation and positive for another. But to count as hyperbolic it has to be larger in size than ε₂ in both, and no such range is 0.05 eV wide. Within that stretch it comes nearest at 0.44 eV, where ε is −2.0 + 8.6i across c and 2.0 + 6.8i along c.", "The remaining notes are on the crystal's structure and ground state.", "The magnetic order is undecided, since no order with opposed spins was tried."]}, "run_times": {"this_property": ["r²SCAN single point with independent-particle optics (10 atoms, 9×9×9 k-mesh, 98 bands, k·p interpolation between the k-points, spin-polarised): 27 s on 16 vCPUs (AMD EPYC)."]}}